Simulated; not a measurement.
{"film": "amorphous Ga–Zn oxide (Ga:Zn = 1:1)", "defect": "an oxygen vacancy", "method": "Plane-wave PAW DFT in VASP 6.6.1, with the potentials In_d, Ga_d_GW, Zn, O and H, at 450 eV, in a periodic amorphous cell of about 72 metal atoms, made self-consistent at the one k-point (¼, ¼, ¼). Each run begins with a rough one in PBEsol, which in a charged cell gives a BRMIX warning, as it starts from neutral atoms. Every run is a single point at a structure that r²SCAN relaxed in our DFT code, in a cell that a learned potential had quenched. A defect's structure is a minimum from a search about one site. It needn't be the lowest there, nor its charge the stable one. The cell has one defect for about 100 O, and a uniform background cancels any charge. Its O are matched to the perfect film's by the least movement, which also names any vacant site, and a distance from the defect is from the nearest of that site and its H. r²SCAN and LAK are meta-GGAs, and HSE06 is a screened hybrid. A quadrupole coupling, as NMR sees it, is C_Q = eQV_zz/h, where V_zz is the largest principal value in size of the electric field gradient at the nucleus, with the atoms at rest and no spin. η is that tensor's asymmetry, from 0 to 1, and near 1 the sign of C_Q means little. Q is 2.85783 for ²H, −25.58 for ¹⁷O, 772 for ¹¹⁵In, 107 for ⁷¹Ga and 122 for ⁶⁷Zn, in mb (Pyykkö, Mol. Phys. 116, 1328, 2018), the last good to 8%. The cores are frozen, so their polarisation is left out. The atoms described are any H, any hydroxyl's O, the nearest metal to any H on metal and, where electrons are trapped, the nearby metal or pair of metals whose spheres gain most s electrons in r²SCAN. Beside an H, those must also match the metals that hold the electrons in our DFT code. If that leaves no O or no metal, the most changed one is added, which is that within 4 Å whose 1s level the defect moves most, up or down. In, Ga and Zn count as bonded to O within 2.65, 2.35 and 2.5 Å, and to H within 2.45, 2.2 and 2.25, and H to O within 1.3.", "film's_making": "The film is modelled by 8 cubic, periodic and stoichiometric cells of 162 atoms, with no surface and no hydrogen of their own. A learned potential cooled each from a melt, at 10 K/ps from 1,900 to 700 K, at no pressure. r²SCAN relaxed the cells to zero pressure, though a cube keeps a shear stress of about 1 GPa, and aged them: it put a vacancy (neutral, and +2) or a proton at each O, or a hydride beside each metal atom, relaxed, undid that and relaxed again, and kept any form that was over 0.04 eV lower with no O–O or metal–metal bond. A wider search can still find lower ones. A sputtered or ALD film isn't made so, and its structure may differ.", "known_errors": "Against PySCF's r²SCAN with all electrons in 11 small molecules, the gradients at In, Ga and Zn were on average 10 to 12% too small with the usual potentials, and 2 to 4% with semicore ones, which free the next s and p shells. With either they were about 4% too small at O, and 3% too large at H. In four cells of amorphous InGaZnO₄, semicore potentials raised In's by 10%, Ga's by 9% and Zn's by 4%. No value here is corrected for that. In five defects' cells with the usual potentials, a cutoff of 600 eV or four k-points moved an element's in r²SCAN by under 1% on average. No larger cell was tried, and no second code has repeated a film.", "lab_check": "Against seven measured couplings of Zn, Ga and O in crystalline oxides and hydroxides, r²SCAN's median miss was 20%, which misses our bar of 15%, LAK's 20% and HSE06's 18%. r²SCAN's were 20 to 26% too small at three Ga, 43% at the one Zn, and up to 17% too large at three O. With semicore potentials, which we tried afterwards, its median miss was 18%. We found none at In or H, or in a film.", "series": "Quadrupole couplings: oxygen vacancies in amorphous Ga–Zn oxide (Ga:Zn = 1:1)", "cell": {"name": "cell 4, site 82", "atoms_with_no_defect": "Ga36 Zn36 O90", "side_Å": 12.64, "film's_density_g/cm³": 5.17}, "charge": "0", "metals_about_the_vacant_site_in_the_perfect_film": "Ga2Zn", "atoms_within_4_Å_of_the_defect_or_described_below,_by_their_numbers_in_this_cell,_xyz_in_Å": "the vacant site: 0.00 0.00 0.00; Zn 43: -1.03 -0.36 -0.85; Ga 20: 0.10 -1.32 1.04; O 155: 1.44 -1.35 -1.74; O 136: 0.43 -0.43 2.62; O 148: -0.27 2.29 1.60; O 118: -0.56 0.38 -2.73; O 99: 0.02 2.67 -1.27; Ga 32: 0.91 2.82 0.32; O 91: -2.69 0.98 -0.90; Ga 12: 1.25 0.08 -2.82; O 111: -1.90 -1.96 -1.57; O 96: 1.72 -2.49 0.96; O 159: 2.54 2.04 0.30; Ga 16: 0.37 1.31 3.11; Zn 58: -0.04 -2.60 -2.19; Ga 35: -1.79 2.55 -1.46; O 121: -1.03 -2.67 1.92; Zn 59: -3.65 0.83 0.75; Zn 50: 3.24 -1.71 -1.35; O 151: 2.42 1.54 -2.74", "nuclei": [{"nucleus": "¹⁷O of atom 148", "is": "the most changed O within 4 Å", "neighbours_(and_how_many_O_each_metal_has)": "Ga at 1.82 Å (4 O), Zn at 1.89 Å (3 O), Ga at 1.91 Å (4 O)", "from_the_defect_Å": 2.81, "in_the_perfect_film": "Ga at 1.83 Å (4 O), Ga at 1.86 Å (4 O), Zn at 1.94 Å (4 O)", "moved_from_there_Å": 0.17, "in_the_perfect_film_in_r²SCAN": {"C_Q_MHz": 4.95, "η": 0.26}, "C_Q_MHz": {"r²SCAN": 5.12, "LAK": 4.8, "HSE06": 5.29}, "η": {"r²SCAN": 0.02, "LAK": 0.03, "HSE06": 0.02}}, {"nucleus": "⁷¹Ga of atom 20", "is": "a metal with a share of the trapped electrons", "neighbours": "O at 1.85, 1.97 and 2.00 Å; nearest metal Zn at 2.40 Å", "from_the_defect_Å": 1.68, "in_the_perfect_film": "O at 1.82, 1.83, 1.87 and 1.88 Å; nearest metal Zn at 3.10 Å", "moved_from_there_Å": 0.28, "s_electrons_gained_in_r²SCAN": 0.14, "in_the_perfect_film_in_r²SCAN": {"C_Q_MHz": 13.5, "η": 0.87}, "C_Q_MHz": {"r²SCAN": -29.7, "LAK": -30.8, "HSE06": -31.2}, "η": {"r²SCAN": 0.46, "LAK": 0.45, "HSE06": 0.45}}, {"nucleus": "⁶⁷Zn of atom 43", "is": "a metal with a share of the trapped electrons", "neighbours": "O at 1.95, 2.08 and 2.13 Å; nearest metal Ga at 2.40 Å", "from_the_defect_Å": 1.39, "in_the_perfect_film": "O at 1.86, 1.93, 1.97 and 2.00 Å; nearest metal Zn at 2.93 Å", "moved_from_there_Å": 0.59, "s_electrons_gained_in_r²SCAN": 0.07, "in_the_perfect_film_in_r²SCAN": {"C_Q_MHz": -13.8, "η": 0.64}, "C_Q_MHz": {"r²SCAN": 20.2, "LAK": -20.7, "HSE06": -21.6}, "η": {"r²SCAN": 0.96, "LAK": 0.99, "HSE06": 0.97}}], "other_atoms_within_4_Å": {"columns": "the atom (and its neighbours), its distance from the defect in Å, C_Q in MHz in the perfect film in r²SCAN, the same here in r²SCAN, LAK and HSE06, and η here in r²SCAN", "rows": ["O 155 (GaZn2) 2.64 5.46 4.53 4.31 4.69 0.28", "O 136 (Ga2Zn) 2.70 -4.78 4.44 4.05 4.65 0.85", "O 118 (GaZn2, was GaZn3) 2.81 3.25 -2.90 -2.84 -2.99 0.81", "O 99 (Ga2Zn) 2.96 5.59 5.82 5.49 5.98 0.62", "Ga 32 (4 O) 2.98 9.9 14.0 14.2 15.0 0.98", "O 91 (Ga2Zn2) 3.00 1.63 2.74 2.63 2.84 0.29", "Ga 12 (4 O) 3.09 18.8 20.7 20.8 21.6 0.13", "O 111 (GaZn2) 3.15 4.97 -3.88 -3.68 -4.07 0.93", "O 96 (Ga3) 3.17 5.09 5.74 5.43 5.88 0.32", "O 159 (GaZn2) 3.27 5.11 4.93 4.47 5.13 0.57", "Ga 16 (4 O) 3.39 -12.2 -18.4 18.6 -19.3 1.00", "Zn 58 (4 O) 3.40 -18.1 -19.9 -20.2 -20.5 0.52", "Ga 35 (4 O) 3.44 13.4 13.4 13.6 13.9 0.55", "O 121 (Ga2Zn) 3.45 5.82 5.29 4.96 5.50 0.23", "Zn 59 (4 O) 3.82 -31.0 -28.4 -28.7 -29.9 0.40", "Zn 50 (4 O) 3.90 35.3 35.5 36.3 36.2 0.49", "O 151 (GaZn3) 3.96 -2.54 -2.54 -2.45 -2.63 0.62"]}, "run_times": ["r²SCAN ground state, with core levels and field gradients, in VASP, 2 runs (161 to 162 atoms): 352 to 626 s each on 16 vCPUs (AMD EPYC).", "LAK ground state, with core levels and field gradients, in VASP (161 atoms): 701 s on 16 vCPUs (AMD EPYC).", "HSE06 ground state, with core levels and field gradients, in VASP (161 atoms): 2,805 s on 16 vCPUs (Intel Xeon)."]}